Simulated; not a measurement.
{"formula": "Rb3KAg2As2", "space_group": "Pm", "property": "refractive index and optical absorption", "method": {"name": "r²SCAN+rVV10 by independent particles, moved to HSE06's gap, without excitons, local fields, phonons or spin–orbit coupling", "program": "dft", "known_error": "In our tests on 54 crystals with direct gaps over 1.2 eV, it missed the refractive index measured below the gap by 3% on average, while Abbe numbers were about a quarter too high, and absorption near the edge was often only half the measured."}, "notes": ["The onsets share the error of HSE06's gap. In our tests on 80 compounds of Cu or Ag, HSE06 missed the measured gap by 0.35 eV on average, and was usually too narrow.", "The remaining notes are on the crystal's structure and ground state.", "The gap in r²SCAN+rVV10 is typically 20 to 30% too narrow, by our tests."], "caution": "Some of these results are doubtful; see the notes after them.", "structure": {"cell": {"a": 6.427, "b": 6.079, "c": 6.617, "beta": 104.26}, "sites": [["Rb", "1a", 0, 0, 0], ["Rb", "1a", 0.3469, 0, 0.6625], ["Rb", "1b", 0.0722, 0.5, 0.369], ["K", "1b", 0.7262, 0.5, 0.7033], ["Ag", "2c", 0.5369, 0.2498, 0.1874], ["As", "1a", 0.7866, 0, 0.4446], ["As", "1b", 0.2929, 0.5, 0.926]], "relaxed_in": "r²SCAN+rVV10", "starting_structure": "a calculated one from the Open Quantum Materials Database"}, "values": {"refractive_index_at_long_wavelengths": 2.55, "electronic_permittivity": 6.5, "refractive_index_at_589_nm": 3.19, "refractive_index_at_589_nm_by_polarisation": {"at 38° from c": 2.65, "at 52° from a": 3.29, "along b": 3.55}, "birefringence_at_long_wavelengths": 0.387, "birefringence_at_589_nm": 0.894, "abbe_number": null, "onset_of_direct_absorption_at_1_per_μm_eV": 2.14, "onset_above_band_gap_eV": 0.33, "onset_of_direct_absorption_at_10_per_μm_eV": 2.41, "direct_absorption_at_589_nm_per_μm": 0.54, "efficiency_of_an_ideal_solar_cell_0.5_μm_thick_by_direct_absorption_percent": 18.7}, "ground_state": {"method": "r²SCAN+rVV10", "program": "dft", "energy_above_hull_meV_per_atom": 3, "magnetic_order": "none"}, "notes_on_the_results": {"notes": ["Every transition is moved up by 0.36 eV, which makes the least direct gap 1.81 eV, as in HSE06. That is also its band gap.", "The transition across r²SCAN+rVV10's least direct gap, at Γ, is weak: its Kane energy 2|p|²/m is 0.20 eV, as a mean over polarisations. The first transition at that point whose mean Kane energy is 1 eV or more lies 0.33 eV higher.", "Direct absorption that is under 1 per μm, but can still matter in a thick piece, begins at the least direct gap of 1.81 eV.", "Some polarisation reaches 1 per μm at 1.96 eV, and at 2.26 eV all of them do, a spread of 0.30 eV. The first polarisation lies at 28° from c and the last at 34° from c, 63° apart.", "Up to 9 eV, the mean ε₂, smoothed by 0.1 eV, has peaks of 12 at 3.4 eV and 6.7 at 4.9 eV.", "Light of 589 nm lies above the direct gap, so the index there is the real part of a complex one, which we haven't tested and which can change fast with the wavelength. The mean index rises by 0.8044 from 656 to 486 nm, for an Abbe number of 2.7, which doesn't count, since the crystal absorbs at or near those wavelengths.", "Sunlight (AM1.5G) offers 19.5 mA/cm² above the band gap of 1.81 eV, of which a film 500 nm thick on a mirror, with no reflection at its front, absorbs 13.6. With only the radiative loss of a perfect absorber with that gap, a film's efficiency would be 18.7%."]}, "run_times": {"this_property": ["HSE06 single point with band energies (8 atoms, 72 k-points, bands at 4 k-points): 36 s on 16 vCPUs (Intel Xeon).", "r²SCAN+rVV10 single point with independent-particle optics (8 atoms, 72 k-points, 36-point k-mesh for the optics, 96 bands, k·p interpolation between the k-points): 77 s on 4 vCPUs (Intel Xeon).", "r²SCAN+rVV10 single point with independent-particle optics (8 atoms, 72 k-points, 1 k-point for the optics, 14 empty bands): 51 s on 4 vCPUs (Intel Xeon).", "Together these used 18 vCPU-minutes."]}}